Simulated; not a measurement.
{"formula": "Y6Cu2Al", "space_group": "Immm", "property": "orbital make-up of the electronic states", "method": {"name": "r²SCAN, with Löwdin's projections of the states", "program": "our DFT code", "known_error": "In our tests on 61 crystals, our DFT code and VASP agreed within 0.05 eV on a centre and 1 point on a share nine times in ten, but another choice of orbitals often changes a share by 10 to 60% of itself, and typically moves a centre by 0.1 eV, or by 0.3 for an early metal's d and 0.7 for a metal's p."}, "notes": ["Our DFT code projects the states on free atoms' orbitals, made orthogonal by Löwdin's method, and our own script averages over energy, so counts and shares are approximate.", "A shell's centre is the mean energy of the middle 80% of its filled states, over all its element's atoms, and its marks are the means around their 10% and 90% points. Its count includes its share of the bonds, so a formally empty shell has one too.", "Energies are from the Fermi level, and states are counted down to −12 eV, or −17 for Y 4d and Al 3p. A shell may have gaps between its marks, so its centre is a mean and needn't be a level. Weight in a distant band can pull a mark far out, and the centre too.", "Densities of states are of both spins, and are converged to about 5%, except beside narrow peaks and in dips. Those at the Fermi level are averaged over about 0.1 eV, so beside a steep edge they take in its tail.", "The rest of the states lies in shells that aren't named, such as most elements' outer s, or in no orbital, as between the atoms. Most metals' empty p shells aren't projected on, so their neighbours' counts and shares take in part of that weight.", "The d shell of Y is wide enough to take in part of the neighbours' states, so its weight in the filled states and at the Fermi level can be too high."], "values": {"filled_shells": {"Y 4d": {"electrons_per_atom": 2.1, "centre_eV": -1.35, "lower_mark_eV": -3.7, "upper_mark_eV": -0.2}, "Cu 3d": {"electrons_per_atom": 9.7, "centre_eV": -3.4, "lower_mark_eV": -3.8, "upper_mark_eV": -3.0}, "Al 3p": {"electrons_per_atom": 2.6, "centre_eV": -1.63, "lower_mark_eV": -3.3, "upper_mark_eV": -0.5}}, "states_at_the_fermi_level_per_eV_per_atom": 0.76, "mean_states_per_eV_per_atom_in_ranges_from_the_fermi_level": {"−1.5 to 0 eV": 0.85, "−0.3 to 0 eV": 0.97, "0 to 0.3 eV": 0.7, "0 to 1.5 eV": 1.12}, "shares_at_the_fermi_level_percent": {"Y 4d": 75, "Al 3p": 4, "Cu 3d": 2, "the rest": 18}, "states_at_the_fermi_level_per_eV_per_atom_of_its_element": {"Y 4d": 0.86, "Cu 3d": 0.078, "Al 3p": 0.27}}, "structure": {"cell": {"a": 9.371, "b": 9.863, "c": 10.159}, "sites": [["Y", "8l", 0, 0.3095, 0.2395], ["Y", "8m", 0.1923, 0, 0.1736], ["Y", "8n", 0.281, 0.3191, 0], ["Cu", "4g", 0, 0.1685, 0], ["Cu", "4i", 0, 0, 0.3812], ["Al", "2b", 0, 0.5, 0.5], ["Al", "2d", 0.5, 0, 0.5]], "relaxed_in": "r²SCAN", "starting_structure": "a calculated one from the Alexandria database"}, "ground_state": {"method": "r²SCAN", "program": "our DFT code", "energy_above_hull_meV_per_atom": 4, "magnetic_order": "none"}, "notes_on_the_results": {"notes": ["Within 1.5 eV of the Fermi level the density of states, per eV and atom and averaged over about 0.1 eV, is highest (1.49) at +0.85 eV. Within 1.5 eV of the Fermi level it is lowest (0.37) at the lower end of that range."]}, "run_times": {"this_property": ["Our DFT code, r²SCAN single point with density of states (18 atoms, 6×6×6 k-mesh, 10×10×10 k-mesh for the density of states): 88 s on 16 vCPUs (AMD EPYC)."]}}